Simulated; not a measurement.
{"formula": "FrCr(SeO4)2", "space_group": "R-3", "property": "refractive index and optical absorption", "method": {"name": "r²SCAN+U by independent particles, moved to HSE06's gap, without excitons, local fields, phonons or spin–orbit coupling", "program": "dft", "known_error": "We have no test on magnets, and in our tests on 54 other crystals with direct gaps over 1.2 eV, it missed the refractive index measured below the gap by 3% on average."}, "notes": ["In a magnet one shift for all transitions is crude, and those within an ion's own shell, which colour many such crystals, are missing.", "The onsets share the error of HSE06's gap. In our tests on 44 magnetic insulators of 3d metals, HSE06 missed the measured gap, mostly an edge of absorption, by 0.7 eV on average, and was usually too wide.", "Coordinates of k are in the reciprocal axes of the conventional cell.", "The remaining notes are on the crystal's structure and ground state.", "Nearly all the compounds of Fr from which the hull is built are copies of like elements' compounds, so a missing competing phase is likelier than usual.", "In our tests on oxides, the gap in r²SCAN with a U missed measured ones by 0.5 eV on average, and was about as often too wide as too narrow.", "r²SCAN+U can choose the wrong magnetic order, or give one to a crystal that really has none."], "caution": "The crystal's structure or ground state is in some doubt; see the notes after the results.", "values": {"refractive_index_at_long_wavelengths": 1.73, "electronic_permittivity": 2.99, "refractive_index_at_589_nm": 1.75, "refractive_index_at_589_nm_by_polarisation": {"across c": 1.76, "along c": 1.74}, "birefringence_at_long_wavelengths": 0.016, "birefringence_at_589_nm": 0.018, "abbe_number": 43, "onset_of_direct_absorption_at_1_per_μm_eV": 5.01, "onset_above_band_gap_eV": 0.22, "onset_of_direct_absorption_at_10_per_μm_eV": 6.1, "direct_absorption_at_589_nm_per_μm": 0, "efficiency_of_an_ideal_solar_cell_0.5_μm_thick_by_direct_absorption_percent": 0.0}, "structure": {"cell": {"a": 4.986, "c": 28.045}, "sites": [["Fr", "3a", 0, 0, 0], ["Cr", "3b", 0, 0, 0.5], ["Se", "6c", 0, 0, 0.2268], ["O", "6c", 0, 0, 0.2846], ["O", "18f", 0.0034, 0.3674, 0.875]], "relaxed_in": "r²SCAN+U (U = 1 eV on Cr)", "starting_structure": "a guess, made by putting other elements into another crystal's structure, with its cell estimated from like compounds, by learned potentials and a fit to DFT's volumes"}, "ground_state": {"method": "r²SCAN+U", "program": "dft", "energy_above_hull_meV_per_atom": 0, "magnetic_order": "ferromagnetic", "kind_of_order_is_decided_in_this_method": false}, "notes_on_the_results": {"notes": ["Every transition is moved up by 1.56 eV, which makes the least direct gap 4.81 eV, as in HSE06. That is also its band gap, to within 0.02 eV.", "The transition across r²SCAN+U's least direct gap, at the zone-boundary point k = (0, 0.5, 1), is forbidden or nearly so: its Kane energy 2|p|²/m is under 0.01 eV. The first transition at that point whose mean Kane energy is 1 eV or more lies 2.33 eV higher.", "Some polarisation reaches 1 per μm at 4.99 eV, and at 5.26 eV all of them do, a spread of 0.26 eV. By axis, it is first reached at 4.99 eV across c and 5.26 eV along c.", "Up to 12 eV, the mean ε₂, smoothed by 0.1 eV, has peaks of 0.30 at 5.2 eV, 3.8 at 7.3 eV, 2.6 at 8.3 eV and 2.8 at 11.5 eV.", "The remaining notes are on the crystal's structure and ground state.", "The magnetic order is undecided, since the lowest states are too close to rank with confidence."]}, "run_times": {"this_property": ["HSE06 single point with band energies (12 atoms, 32 k-points, bands at 2 k-points, spin-polarised): 45 s on 16 vCPUs (Intel Xeon).", "r²SCAN+U single point with independent-particle optics, 2 runs (12 atoms, 256 k-points, spin-polarised): 26 s (1 k-point for the optics, 26 empty bands) and 4.6 min (47 empty bands, k·p interpolation between the k-points) on 16 vCPUs (Intel Xeon).", "Together these used 93 vCPU-minutes."]}}